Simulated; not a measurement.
{"series": "2 H at the N vacancy of GaN in a stack of Al₂O₃ on GaN(0001), by its depth at interface 1, the Ga face, (0001), of GaN under Al₂O₃", "what_changes": "its depth, and with it the local bonds and strain, which differ from site to site", "about": "These values are gathered from the members' own records, and the series may have further members that aren't given here. A pair of members is compared in the methods that have both. The methods disagree on it if two put it in opposite orders, each by more than any stated margin, and it's otherwise too close to tell if one is within that margin. Signs are counted likewise. A percentage is null where the mean size is within the margin. Agreement between methods doesn't show that they're right.", "quantities": [{"quantity": "the binding energy against the free atoms or radicals, in eV, with the Fermi level at mid-gap in GaN", "methods_and_checks": ["Plane-wave PAW DFT, with waves that fade out about a cutoff of 510 eV and end at 561, the one k-point (¼, ¼, ¼) and 0.01 eV of Gaussian smearing. The meta-GGA r²SCAN and the screened hybrid HSE06 each relaxed all the atoms, at a fixed lattice. The learned potential PET-MAD proposed the forms. Each defect is in its lowest held charge, and a group such as OH is whole unless a note says otherwise. A layer's band edges are calculated apart, in the same functional on a k-mesh, and lined up by the potential at its inner atoms. They are the bulk material's, and lack a thin layer's confinement, though a monolayer's are those of the lone sheet. A crystal's have r²SCAN's shift from spin–orbit coupling, which nothing else has, and a glass's lie in the tails of its bands. Against 10 measured activation energies of H₂'s reaction with dangling bonds and of the H's loss, with zero-point terms, HSE06 was 0.35 eV off on average (16% of their size). That missed our marks, but beat predicting no change between like cases. The others' mean misses were: HISS 0.36 eV (17%), r²SCAN 0.39 eV (18%). At the Si and Ge of a channel, its barriers counted from H₂ in the gas were on average 0.33 eV too low (21%), and its energies to free an H atom 0.48 eV too high (18%). Some of the measured barriers count from H₂ dissolved in the oxide, which could move that first error by 0.1 eV (6%) either way. Those are all in Si, SiGe, SiC or SiO₂, and no other material's, passivant's or step's energy was checked. r²SCAN's anharmonic X–H stretches were on average 2.6% from 12 measured ones, some of them on free surfaces. That failed our check, as it did no better between like cases than predicting no change. Against 10 measured levels of dangling bonds at Si and SiC under SiO₂, HSE06 was 0.58 eV off on average (28% of the gap). That failed our check, as it did no better between like cases than predicting no change. On Si its +1/0 levels were on average 0.31 eV too low (28%), and its 0/−1 levels 0.13 eV too high (12%). On SiC those of a C adatom over a second-layer C, which may not be the measured centre, were 2.01 eV too high (62%). On the hollow site, which was tried afterwards, its +1/0 level was 0.43 eV too low (13%), and its 0/−1 level 0.92 eV too high (28%). Against 46 measured levels of main-group defects in bulk crystals, placed in the middle of such stacks' channels, HSE06 gave a value for 43, and was 0.13 eV off on average (7% of the gap). That missed our marks, but beat predicting no change between like cases. Against 24 measured levels of transition metals placed likewise, HSE06 was 0.18 eV off on average (13% of the gap). That passed our check. Against 9 measured levels in insulators, which are less surely assigned, HSE06 gave a value for 7, and was 0.54 eV off on average (8% of the insulator's calculated gap), mostly too low. That missed our marks, but beat predicting no change between like cases. Against 36 measured valence offsets at insulators, HSE06 was 0.73 eV off on average (36% of their size), mostly too low. That missed our marks, but beat predicting no change between like cases. HSE06's isotropic hyperfine couplings were a median of 22% from 9 measured ones. That missed our marks, but beat predicting no change between like cases. For Al₂O₃ on GaN(0001), the HSE06 barrier for holes from GaN into amorphous Al₂O₃, at its (0001) face, is 0.65 eV (60%) under the median of 5 laboratories' measurements, which span 1.4 eV. For Al₂O₃ on GaN(0001), the HSE06 barrier for holes from GaN into amorphous Al₂O₃, at its (000-1) face, is 0.56 eV (28%) under one laboratory's measurement. For Al₂O₃ on GaN(0001), the HSE06 barrier for electrons from GaN into amorphous Al₂O₃, at its (0001) face, is 0.40 eV (18%) under one laboratory's measurement. On Al₂O₃ on GaN(0001): The disorder of so small a cell leaves a built-in field of about 0.9 V/nm in the film, in HSE06, which shifts its levels with depth. The Al₂O₃ has partly ordered, following the crystal, with its O in five planes, so it is no true glass, though its band edges are taken as the glass's."], "members": [{"member": "at a depth of 1.5 Å (N124, which was bonded to four Ga)", "note": "At mid-gap HSE06 has the charge +3 when bare, and +3 with the passivant. In HSE06's charge +5 the passivant has left the vacancy's neighbours, and bonds only to O154 and O157. The stack's own O153 lies within 1.2 Å of the vacant site, so that charge's energies and levels aren't those of an open vacancy. In HSE06's charge +3 the passivant has left the vacancy's neighbours, and bonds only to O154 and O157. The stack's own O153 lies within 1.2 Å of the vacant site, so that charge's energies and levels aren't those of an open vacancy. This site's other passivants may count from the higher form, so their energies needn't compare with these. Bare: In HSE06's charge +3, +2 and +1 a neighbouring O has moved into the vacant site and left its own, which makes another defect. So a level between such a charge and another joins two different defects. Bare: In HSE06's charge +3, +2 and +1 the stack has rebonded well beyond the defect, and an atom over 5 Å away has moved by over 1 Å. Its energy and levels include that rearrangement. With the passivant: In HSE06's charge +5 and +3 a neighbouring O has moved into the vacant site and left its own, which makes another defect. So a level between such a charge and another joins two different defects. With the passivant: In HSE06 these atoms have left their sites in the clean stack, by up to 1.8 Å: in charge +5, O154. The energies and levels of such a charge include that rearrangement. With the passivant: In HSE06's charge +5 and +3 the stack has rebonded well beyond the defect, and an atom over 5 Å away has moved by over 1 Å. Its energy and levels include that rearrangement. With the passivant: In HSE06 the far atoms' potential fits the model of charge −3 poorly, so its correction is less sure."}, {"member": "at a depth of 4.1 Å (N93, which was bonded to four Ga)", "note": "At mid-gap HSE06 has the charge +1 when bare, and +1 with the passivant. With the passivant: In charge 0 the atoms ended in different forms in HSE06 and r²SCAN, so part of their difference is one of structure.", "HSE06": 4.33, "HISS": 4.53, "r²SCAN": 4.58}, {"member": "at a depth of 6.7 Å (N64, which was bonded to four Ga)", "note": "At mid-gap HSE06 has the charge +1 when bare, and +1 with the passivant. In HSE06's charge +3 the passivant has left the defect's own atoms, and bonds to N98. With the passivant: In charge +3 the atoms ended in different forms in HSE06 and r²SCAN, so part of their difference is one of structure.", "HSE06": 4.18, "HISS": 4.39, "r²SCAN": 4.43}]}, {"quantity": "the energy that passivation takes up, in eV, with atoms exchanged with their elements and the Fermi level at mid-gap in GaN"}, {"quantity": "the level +3/+2 with the passivant, in eV over the valence edge of GaN", "methods_and_checks": ["Plane-wave PAW DFT, with waves that fade out about a cutoff of 510 eV and end at 561, the one k-point (¼, ¼, ¼) and 0.01 eV of Gaussian smearing. The meta-GGA r²SCAN and the screened hybrid HSE06 each relaxed all the atoms, at a fixed lattice. The learned potential PET-MAD proposed the forms. Each defect is in its lowest held charge, and a group such as OH is whole unless a note says otherwise. A layer's band edges are calculated apart, in the same functional on a k-mesh, and lined up by the potential at its inner atoms. They are the bulk material's, and lack a thin layer's confinement, though a monolayer's are those of the lone sheet. A crystal's have r²SCAN's shift from spin–orbit coupling, which nothing else has, and a glass's lie in the tails of its bands. Against 10 measured activation energies of H₂'s reaction with dangling bonds and of the H's loss, with zero-point terms, HSE06 was 0.35 eV off on average (16% of their size). That missed our marks, but beat predicting no change between like cases. The others' mean misses were: HISS 0.36 eV (17%), r²SCAN 0.39 eV (18%). At the Si and Ge of a channel, its barriers counted from H₂ in the gas were on average 0.33 eV too low (21%), and its energies to free an H atom 0.48 eV too high (18%). Some of the measured barriers count from H₂ dissolved in the oxide, which could move that first error by 0.1 eV (6%) either way. Those are all in Si, SiGe, SiC or SiO₂, and no other material's, passivant's or step's energy was checked. r²SCAN's anharmonic X–H stretches were on average 2.6% from 12 measured ones, some of them on free surfaces. That failed our check, as it did no better between like cases than predicting no change. Against 10 measured levels of dangling bonds at Si and SiC under SiO₂, HSE06 was 0.58 eV off on average (28% of the gap). That failed our check, as it did no better between like cases than predicting no change. On Si its +1/0 levels were on average 0.31 eV too low (28%), and its 0/−1 levels 0.13 eV too high (12%). On SiC those of a C adatom over a second-layer C, which may not be the measured centre, were 2.01 eV too high (62%). On the hollow site, which was tried afterwards, its +1/0 level was 0.43 eV too low (13%), and its 0/−1 level 0.92 eV too high (28%). Against 46 measured levels of main-group defects in bulk crystals, placed in the middle of such stacks' channels, HSE06 gave a value for 43, and was 0.13 eV off on average (7% of the gap). That missed our marks, but beat predicting no change between like cases. Against 24 measured levels of transition metals placed likewise, HSE06 was 0.18 eV off on average (13% of the gap). That passed our check. Against 9 measured levels in insulators, which are less surely assigned, HSE06 gave a value for 7, and was 0.54 eV off on average (8% of the insulator's calculated gap), mostly too low. That missed our marks, but beat predicting no change between like cases. Against 36 measured valence offsets at insulators, HSE06 was 0.73 eV off on average (36% of their size), mostly too low. That missed our marks, but beat predicting no change between like cases. HSE06's isotropic hyperfine couplings were a median of 22% from 9 measured ones. That missed our marks, but beat predicting no change between like cases. For Al₂O₃ on GaN(0001), the HSE06 barrier for holes from GaN into amorphous Al₂O₃, at its (0001) face, is 0.65 eV (60%) under the median of 5 laboratories' measurements, which span 1.4 eV. For Al₂O₃ on GaN(0001), the HSE06 barrier for holes from GaN into amorphous Al₂O₃, at its (000-1) face, is 0.56 eV (28%) under one laboratory's measurement. For Al₂O₃ on GaN(0001), the HSE06 barrier for electrons from GaN into amorphous Al₂O₃, at its (0001) face, is 0.40 eV (18%) under one laboratory's measurement. On Al₂O₃ on GaN(0001): The disorder of so small a cell leaves a built-in field of about 0.9 V/nm in the film, in HSE06, which shifts its levels with depth. The Al₂O₃ has partly ordered, following the crystal, with its O in five planes, so it is no true glass, though its band edges are taken as the glass's."], "members": [{"member": "at a depth of 1.5 Å (N124, which was bonded to four Ga)", "note": "In HSE06 these two charges are never the lowest together. In HSE06's charge +5 the passivant has left the vacancy's neighbours, and bonds only to O154 and O157. The stack's own O153 lies within 1.2 Å of the vacant site, so that charge's energies and levels aren't those of an open vacancy. In HSE06's charge +3 the passivant has left the vacancy's neighbours, and bonds only to O154 and O157. The stack's own O153 lies within 1.2 Å of the vacant site, so that charge's energies and levels aren't those of an open vacancy. This site's other passivants may count from the higher form, so their energies needn't compare with these. Bare: In HSE06's charge +3, +2 and +1 a neighbouring O has moved into the vacant site and left its own, which makes another defect. So a level between such a charge and another joins two different defects. Bare: In HSE06's charge +3, +2 and +1 the stack has rebonded well beyond the defect, and an atom over 5 Å away has moved by over 1 Å. Its energy and levels include that rearrangement. With the passivant: In HSE06's charge +5 and +3 a neighbouring O has moved into the vacant site and left its own, which makes another defect. So a level between such a charge and another joins two different defects. With the passivant: In HSE06 these atoms have left their sites in the clean stack, by up to 1.8 Å: in charge +5, O154. The energies and levels of such a charge include that rearrangement. With the passivant: In HSE06's charge +5 and +3 the stack has rebonded well beyond the defect, and an atom over 5 Å away has moved by over 1 Å. Its energy and levels include that rearrangement. With the passivant: In HSE06 the far atoms' potential fits the model of charge −3 poorly, so its correction is less sure."}, {"member": "at a depth of 4.1 Å (N93, which was bonded to four Ga)", "note": "In HSE06 these two charges are never the lowest together. With the passivant: In charge 0 the atoms ended in different forms in HSE06 and r²SCAN, so part of their difference is one of structure.", "HSE06": 1.82, "TASK": 1.4, "r²SCAN": 1.18}, {"member": "at a depth of 6.7 Å (N64, which was bonded to four Ga)", "note": "In HSE06 these two charges are never the lowest together. In HSE06's charge +3 the passivant has left the defect's own atoms, and bonds to N98. With the passivant: In charge +3 the atoms ended in different forms in HSE06 and r²SCAN, so part of their difference is one of structure.", "HSE06": 1.73, "TASK": 1.31, "r²SCAN": 1.04}]}, {"quantity": "the level +3/+1 with the passivant, in eV over the valence edge of GaN", "methods_and_checks": ["Plane-wave PAW DFT, with waves that fade out about a cutoff of 510 eV and end at 561, the one k-point (¼, ¼, ¼) and 0.01 eV of Gaussian smearing. The meta-GGA r²SCAN and the screened hybrid HSE06 each relaxed all the atoms, at a fixed lattice. The learned potential PET-MAD proposed the forms. Each defect is in its lowest held charge, and a group such as OH is whole unless a note says otherwise. A layer's band edges are calculated apart, in the same functional on a k-mesh, and lined up by the potential at its inner atoms. They are the bulk material's, and lack a thin layer's confinement, though a monolayer's are those of the lone sheet. A crystal's have r²SCAN's shift from spin–orbit coupling, which nothing else has, and a glass's lie in the tails of its bands. Against 10 measured activation energies of H₂'s reaction with dangling bonds and of the H's loss, with zero-point terms, HSE06 was 0.35 eV off on average (16% of their size). That missed our marks, but beat predicting no change between like cases. The others' mean misses were: HISS 0.36 eV (17%), r²SCAN 0.39 eV (18%). At the Si and Ge of a channel, its barriers counted from H₂ in the gas were on average 0.33 eV too low (21%), and its energies to free an H atom 0.48 eV too high (18%). Some of the measured barriers count from H₂ dissolved in the oxide, which could move that first error by 0.1 eV (6%) either way. Those are all in Si, SiGe, SiC or SiO₂, and no other material's, passivant's or step's energy was checked. r²SCAN's anharmonic X–H stretches were on average 2.6% from 12 measured ones, some of them on free surfaces. That failed our check, as it did no better between like cases than predicting no change. Against 10 measured levels of dangling bonds at Si and SiC under SiO₂, HSE06 was 0.58 eV off on average (28% of the gap). That failed our check, as it did no better between like cases than predicting no change. On Si its +1/0 levels were on average 0.31 eV too low (28%), and its 0/−1 levels 0.13 eV too high (12%). On SiC those of a C adatom over a second-layer C, which may not be the measured centre, were 2.01 eV too high (62%). On the hollow site, which was tried afterwards, its +1/0 level was 0.43 eV too low (13%), and its 0/−1 level 0.92 eV too high (28%). Against 46 measured levels of main-group defects in bulk crystals, placed in the middle of such stacks' channels, HSE06 gave a value for 43, and was 0.13 eV off on average (7% of the gap). That missed our marks, but beat predicting no change between like cases. Against 24 measured levels of transition metals placed likewise, HSE06 was 0.18 eV off on average (13% of the gap). That passed our check. Against 9 measured levels in insulators, which are less surely assigned, HSE06 gave a value for 7, and was 0.54 eV off on average (8% of the insulator's calculated gap), mostly too low. That missed our marks, but beat predicting no change between like cases. Against 36 measured valence offsets at insulators, HSE06 was 0.73 eV off on average (36% of their size), mostly too low. That missed our marks, but beat predicting no change between like cases. HSE06's isotropic hyperfine couplings were a median of 22% from 9 measured ones. That missed our marks, but beat predicting no change between like cases. For Al₂O₃ on GaN(0001), the HSE06 barrier for holes from GaN into amorphous Al₂O₃, at its (0001) face, is 0.65 eV (60%) under the median of 5 laboratories' measurements, which span 1.4 eV. For Al₂O₃ on GaN(0001), the HSE06 barrier for holes from GaN into amorphous Al₂O₃, at its (000-1) face, is 0.56 eV (28%) under one laboratory's measurement. For Al₂O₃ on GaN(0001), the HSE06 barrier for electrons from GaN into amorphous Al₂O₃, at its (0001) face, is 0.40 eV (18%) under one laboratory's measurement. On Al₂O₃ on GaN(0001): The disorder of so small a cell leaves a built-in field of about 0.9 V/nm in the film, in HSE06, which shifts its levels with depth. The Al₂O₃ has partly ordered, following the crystal, with its O in five planes, so it is no true glass, though its band edges are taken as the glass's."], "members": [{"member": "at a depth of 1.5 Å (N124, which was bonded to four Ga)", "note": "In HSE06's charge +5 the passivant has left the vacancy's neighbours, and bonds only to O154 and O157. The stack's own O153 lies within 1.2 Å of the vacant site, so that charge's energies and levels aren't those of an open vacancy. In HSE06's charge +3 the passivant has left the vacancy's neighbours, and bonds only to O154 and O157. The stack's own O153 lies within 1.2 Å of the vacant site, so that charge's energies and levels aren't those of an open vacancy. This site's other passivants may count from the higher form, so their energies needn't compare with these. Bare: In HSE06's charge +3, +2 and +1 a neighbouring O has moved into the vacant site and left its own, which makes another defect. So a level between such a charge and another joins two different defects. Bare: In HSE06's charge +3, +2 and +1 the stack has rebonded well beyond the defect, and an atom over 5 Å away has moved by over 1 Å. Its energy and levels include that rearrangement. With the passivant: In HSE06's charge +5 and +3 a neighbouring O has moved into the vacant site and left its own, which makes another defect. So a level between such a charge and another joins two different defects. With the passivant: In HSE06 these atoms have left their sites in the clean stack, by up to 1.8 Å: in charge +5, O154. The energies and levels of such a charge include that rearrangement. With the passivant: In HSE06's charge +5 and +3 the stack has rebonded well beyond the defect, and an atom over 5 Å away has moved by over 1 Å. Its energy and levels include that rearrangement. With the passivant: In HSE06 the far atoms' potential fits the model of charge −3 poorly, so its correction is less sure."}, {"member": "at a depth of 4.1 Å (N93, which was bonded to four Ga)", "note": "With the passivant: In charge 0 the atoms ended in different forms in HSE06 and r²SCAN, so part of their difference is one of structure.", "HSE06": 0.91, "HISS": 1.28, "TASK": 0.34, "r²SCAN": 0.3}, {"member": "at a depth of 6.7 Å (N64, which was bonded to four Ga)", "note": "In HSE06's charge +3 the passivant has left the defect's own atoms, and bonds to N98. With the passivant: In charge +3 the atoms ended in different forms in HSE06 and r²SCAN, so part of their difference is one of structure.", "HSE06": 0.86, "HISS": 1.19, "TASK": 0.29, "r²SCAN": 0.23}]}, {"quantity": "the level +2/+1 with the passivant, in eV over the valence edge of GaN", "methods_and_checks": ["Plane-wave PAW DFT, with waves that fade out about a cutoff of 510 eV and end at 561, the one k-point (¼, ¼, ¼) and 0.01 eV of Gaussian smearing. The meta-GGA r²SCAN and the screened hybrid HSE06 each relaxed all the atoms, at a fixed lattice. The learned potential PET-MAD proposed the forms. Each defect is in its lowest held charge, and a group such as OH is whole unless a note says otherwise. A layer's band edges are calculated apart, in the same functional on a k-mesh, and lined up by the potential at its inner atoms. They are the bulk material's, and lack a thin layer's confinement, though a monolayer's are those of the lone sheet. A crystal's have r²SCAN's shift from spin–orbit coupling, which nothing else has, and a glass's lie in the tails of its bands. Against 10 measured activation energies of H₂'s reaction with dangling bonds and of the H's loss, with zero-point terms, HSE06 was 0.35 eV off on average (16% of their size). That missed our marks, but beat predicting no change between like cases. The others' mean misses were: HISS 0.36 eV (17%), r²SCAN 0.39 eV (18%). At the Si and Ge of a channel, its barriers counted from H₂ in the gas were on average 0.33 eV too low (21%), and its energies to free an H atom 0.48 eV too high (18%). Some of the measured barriers count from H₂ dissolved in the oxide, which could move that first error by 0.1 eV (6%) either way. Those are all in Si, SiGe, SiC or SiO₂, and no other material's, passivant's or step's energy was checked. r²SCAN's anharmonic X–H stretches were on average 2.6% from 12 measured ones, some of them on free surfaces. That failed our check, as it did no better between like cases than predicting no change. Against 10 measured levels of dangling bonds at Si and SiC under SiO₂, HSE06 was 0.58 eV off on average (28% of the gap). That failed our check, as it did no better between like cases than predicting no change. On Si its +1/0 levels were on average 0.31 eV too low (28%), and its 0/−1 levels 0.13 eV too high (12%). On SiC those of a C adatom over a second-layer C, which may not be the measured centre, were 2.01 eV too high (62%). On the hollow site, which was tried afterwards, its +1/0 level was 0.43 eV too low (13%), and its 0/−1 level 0.92 eV too high (28%). Against 46 measured levels of main-group defects in bulk crystals, placed in the middle of such stacks' channels, HSE06 gave a value for 43, and was 0.13 eV off on average (7% of the gap). That missed our marks, but beat predicting no change between like cases. Against 24 measured levels of transition metals placed likewise, HSE06 was 0.18 eV off on average (13% of the gap). That passed our check. Against 9 measured levels in insulators, which are less surely assigned, HSE06 gave a value for 7, and was 0.54 eV off on average (8% of the insulator's calculated gap), mostly too low. That missed our marks, but beat predicting no change between like cases. Against 36 measured valence offsets at insulators, HSE06 was 0.73 eV off on average (36% of their size), mostly too low. That missed our marks, but beat predicting no change between like cases. HSE06's isotropic hyperfine couplings were a median of 22% from 9 measured ones. That missed our marks, but beat predicting no change between like cases. For Al₂O₃ on GaN(0001), the HSE06 barrier for holes from GaN into amorphous Al₂O₃, at its (0001) face, is 0.65 eV (60%) under the median of 5 laboratories' measurements, which span 1.4 eV. For Al₂O₃ on GaN(0001), the HSE06 barrier for holes from GaN into amorphous Al₂O₃, at its (000-1) face, is 0.56 eV (28%) under one laboratory's measurement. For Al₂O₃ on GaN(0001), the HSE06 barrier for electrons from GaN into amorphous Al₂O₃, at its (0001) face, is 0.40 eV (18%) under one laboratory's measurement. On Al₂O₃ on GaN(0001): The disorder of so small a cell leaves a built-in field of about 0.9 V/nm in the film, in HSE06, which shifts its levels with depth. The Al₂O₃ has partly ordered, following the crystal, with its O in five planes, so it is no true glass, though its band edges are taken as the glass's."], "members": [{"member": "at a depth of 1.5 Å (N124, which was bonded to four Ga)", "note": "In HSE06 these two charges are never the lowest together. In HSE06's charge +5 the passivant has left the vacancy's neighbours, and bonds only to O154 and O157. The stack's own O153 lies within 1.2 Å of the vacant site, so that charge's energies and levels aren't those of an open vacancy. In HSE06's charge +3 the passivant has left the vacancy's neighbours, and bonds only to O154 and O157. The stack's own O153 lies within 1.2 Å of the vacant site, so that charge's energies and levels aren't those of an open vacancy. This site's other passivants may count from the higher form, so their energies needn't compare with these. Bare: In HSE06's charge +3, +2 and +1 a neighbouring O has moved into the vacant site and left its own, which makes another defect. So a level between such a charge and another joins two different defects. Bare: In HSE06's charge +3, +2 and +1 the stack has rebonded well beyond the defect, and an atom over 5 Å away has moved by over 1 Å. Its energy and levels include that rearrangement. With the passivant: In HSE06's charge +5 and +3 a neighbouring O has moved into the vacant site and left its own, which makes another defect. So a level between such a charge and another joins two different defects. With the passivant: In HSE06 these atoms have left their sites in the clean stack, by up to 1.8 Å: in charge +5, O154. The energies and levels of such a charge include that rearrangement. With the passivant: In HSE06's charge +5 and +3 the stack has rebonded well beyond the defect, and an atom over 5 Å away has moved by over 1 Å. Its energy and levels include that rearrangement. With the passivant: In HSE06 the far atoms' potential fits the model of charge −3 poorly, so its correction is less sure.", "HSE06": 1.14, "HISS": 1.47, "TASK": 0.13, "r²SCAN": 0.43}, {"member": "at a depth of 4.1 Å (N93, which was bonded to four Ga)", "note": "In HSE06 these two charges are never the lowest together. With the passivant: In charge 0 the atoms ended in different forms in HSE06 and r²SCAN, so part of their difference is one of structure.", "HSE06": 0.0, "HISS": 0.26, "r²SCAN": -0.58}, {"member": "at a depth of 6.7 Å (N64, which was bonded to four Ga)", "note": "In HSE06 these two charges are never the lowest together. In HSE06's charge +3 the passivant has left the defect's own atoms, and bonds to N98. With the passivant: In charge +3 the atoms ended in different forms in HSE06 and r²SCAN, so part of their difference is one of structure.", "HSE06": 0.0, "HISS": 0.26, "TASK": -0.73, "r²SCAN": -0.58}]}, {"quantity": "the level +1/0 with the passivant, in eV over the valence edge of GaN", "methods_and_checks": ["Plane-wave PAW DFT, with waves that fade out about a cutoff of 510 eV and end at 561, the one k-point (¼, ¼, ¼) and 0.01 eV of Gaussian smearing. The meta-GGA r²SCAN and the screened hybrid HSE06 each relaxed all the atoms, at a fixed lattice. The learned potential PET-MAD proposed the forms. Each defect is in its lowest held charge, and a group such as OH is whole unless a note says otherwise. A layer's band edges are calculated apart, in the same functional on a k-mesh, and lined up by the potential at its inner atoms. They are the bulk material's, and lack a thin layer's confinement, though a monolayer's are those of the lone sheet. A crystal's have r²SCAN's shift from spin–orbit coupling, which nothing else has, and a glass's lie in the tails of its bands. Against 10 measured activation energies of H₂'s reaction with dangling bonds and of the H's loss, with zero-point terms, HSE06 was 0.35 eV off on average (16% of their size). That missed our marks, but beat predicting no change between like cases. The others' mean misses were: HISS 0.36 eV (17%), r²SCAN 0.39 eV (18%). At the Si and Ge of a channel, its barriers counted from H₂ in the gas were on average 0.33 eV too low (21%), and its energies to free an H atom 0.48 eV too high (18%). Some of the measured barriers count from H₂ dissolved in the oxide, which could move that first error by 0.1 eV (6%) either way. Those are all in Si, SiGe, SiC or SiO₂, and no other material's, passivant's or step's energy was checked. r²SCAN's anharmonic X–H stretches were on average 2.6% from 12 measured ones, some of them on free surfaces. That failed our check, as it did no better between like cases than predicting no change. Against 10 measured levels of dangling bonds at Si and SiC under SiO₂, HSE06 was 0.58 eV off on average (28% of the gap). That failed our check, as it did no better between like cases than predicting no change. On Si its +1/0 levels were on average 0.31 eV too low (28%), and its 0/−1 levels 0.13 eV too high (12%). On SiC those of a C adatom over a second-layer C, which may not be the measured centre, were 2.01 eV too high (62%). On the hollow site, which was tried afterwards, its +1/0 level was 0.43 eV too low (13%), and its 0/−1 level 0.92 eV too high (28%). Against 46 measured levels of main-group defects in bulk crystals, placed in the middle of such stacks' channels, HSE06 gave a value for 43, and was 0.13 eV off on average (7% of the gap). That missed our marks, but beat predicting no change between like cases. Against 24 measured levels of transition metals placed likewise, HSE06 was 0.18 eV off on average (13% of the gap). That passed our check. Against 9 measured levels in insulators, which are less surely assigned, HSE06 gave a value for 7, and was 0.54 eV off on average (8% of the insulator's calculated gap), mostly too low. That missed our marks, but beat predicting no change between like cases. Against 36 measured valence offsets at insulators, HSE06 was 0.73 eV off on average (36% of their size), mostly too low. That missed our marks, but beat predicting no change between like cases. HSE06's isotropic hyperfine couplings were a median of 22% from 9 measured ones. That missed our marks, but beat predicting no change between like cases. For Al₂O₃ on GaN(0001), the HSE06 barrier for holes from GaN into amorphous Al₂O₃, at its (0001) face, is 0.65 eV (60%) under the median of 5 laboratories' measurements, which span 1.4 eV. For Al₂O₃ on GaN(0001), the HSE06 barrier for holes from GaN into amorphous Al₂O₃, at its (000-1) face, is 0.56 eV (28%) under one laboratory's measurement. For Al₂O₃ on GaN(0001), the HSE06 barrier for electrons from GaN into amorphous Al₂O₃, at its (0001) face, is 0.40 eV (18%) under one laboratory's measurement. On Al₂O₃ on GaN(0001): The disorder of so small a cell leaves a built-in field of about 0.9 V/nm in the film, in HSE06, which shifts its levels with depth. The Al₂O₃ has partly ordered, following the crystal, with its O in five planes, so it is no true glass, though its band edges are taken as the glass's."], "members": [{"member": "at a depth of 1.5 Å (N124, which was bonded to four Ga)", "note": "In HSE06 these two charges are never the lowest together. In HSE06's charge +5 the passivant has left the vacancy's neighbours, and bonds only to O154 and O157. The stack's own O153 lies within 1.2 Å of the vacant site, so that charge's energies and levels aren't those of an open vacancy. In HSE06's charge +3 the passivant has left the vacancy's neighbours, and bonds only to O154 and O157. The stack's own O153 lies within 1.2 Å of the vacant site, so that charge's energies and levels aren't those of an open vacancy. This site's other passivants may count from the higher form, so their energies needn't compare with these. Bare: In HSE06's charge +3, +2 and +1 a neighbouring O has moved into the vacant site and left its own, which makes another defect. So a level between such a charge and another joins two different defects. Bare: In HSE06's charge +3, +2 and +1 the stack has rebonded well beyond the defect, and an atom over 5 Å away has moved by over 1 Å. Its energy and levels include that rearrangement. With the passivant: In HSE06's charge +5 and +3 a neighbouring O has moved into the vacant site and left its own, which makes another defect. So a level between such a charge and another joins two different defects. With the passivant: In HSE06 these atoms have left their sites in the clean stack, by up to 1.8 Å: in charge +5, O154. The energies and levels of such a charge include that rearrangement. With the passivant: In HSE06's charge +5 and +3 the stack has rebonded well beyond the defect, and an atom over 5 Å away has moved by over 1 Å. Its energy and levels include that rearrangement. With the passivant: In HSE06 the far atoms' potential fits the model of charge −3 poorly, so its correction is less sure.", "HSE06": 3.14, "HISS": 3.68, "TASK": 2.88, "r²SCAN": 2.52}, {"member": "at a depth of 4.1 Å (N93, which was bonded to four Ga)", "note": "In HSE06 these two charges are never the lowest together. With the passivant: In charge 0 the atoms ended in different forms in HSE06 and r²SCAN, so part of their difference is one of structure.", "HSE06": 3.28, "HISS": 3.81, "TASK": 3.0, "r²SCAN": 2.66}, {"member": "at a depth of 6.7 Å (N64, which was bonded to four Ga)", "note": "In HSE06 these two charges are never the lowest together. In HSE06's charge +3 the passivant has left the defect's own atoms, and bonds to N98. With the passivant: In charge +3 the atoms ended in different forms in HSE06 and r²SCAN, so part of their difference is one of structure.", "HSE06": 3.35, "HISS": 3.88, "TASK": 3.09, "r²SCAN": 2.72}], "agreement": {"margin": 0.05, "HISS against HSE06": {"on_each_member's_sign": {"agree": 3, "disagree": 0}, "on_each_pair's_order": {"agree": 3, "disagree": 0}, "mean_difference": 0.533, "mean_absolute_difference_as_percent_of_the_mean_size": 16.4, "mean_absolute_difference_in_changes_between_members_as_percent_of_their_mean_size": 4.8}, "TASK against HSE06": {"on_each_member's_sign": {"agree": 3, "disagree": 0}, "on_each_pair's_order": {"agree": 3, "disagree": 0}, "mean_difference": -0.267, "mean_absolute_difference_as_percent_of_the_mean_size": 8.2, "mean_absolute_difference_in_changes_between_members_as_percent_of_their_mean_size": 9.5}, "r²SCAN against HSE06": {"on_each_member's_sign": {"agree": 3, "disagree": 0}, "on_each_pair's_order": {"agree": 3, "disagree": 0}, "mean_difference": -0.623, "mean_absolute_difference_as_percent_of_the_mean_size": 19.1, "mean_absolute_difference_in_changes_between_members_as_percent_of_their_mean_size": 4.8}}}, {"quantity": "the level +1/−1 with the passivant, in eV over the valence edge of GaN", "methods_and_checks": ["Plane-wave PAW DFT, with waves that fade out about a cutoff of 510 eV and end at 561, the one k-point (¼, ¼, ¼) and 0.01 eV of Gaussian smearing. The meta-GGA r²SCAN and the screened hybrid HSE06 each relaxed all the atoms, at a fixed lattice. The learned potential PET-MAD proposed the forms. Each defect is in its lowest held charge, and a group such as OH is whole unless a note says otherwise. A layer's band edges are calculated apart, in the same functional on a k-mesh, and lined up by the potential at its inner atoms. They are the bulk material's, and lack a thin layer's confinement, though a monolayer's are those of the lone sheet. A crystal's have r²SCAN's shift from spin–orbit coupling, which nothing else has, and a glass's lie in the tails of its bands. Against 10 measured activation energies of H₂'s reaction with dangling bonds and of the H's loss, with zero-point terms, HSE06 was 0.35 eV off on average (16% of their size). That missed our marks, but beat predicting no change between like cases. The others' mean misses were: HISS 0.36 eV (17%), r²SCAN 0.39 eV (18%). At the Si and Ge of a channel, its barriers counted from H₂ in the gas were on average 0.33 eV too low (21%), and its energies to free an H atom 0.48 eV too high (18%). Some of the measured barriers count from H₂ dissolved in the oxide, which could move that first error by 0.1 eV (6%) either way. Those are all in Si, SiGe, SiC or SiO₂, and no other material's, passivant's or step's energy was checked. r²SCAN's anharmonic X–H stretches were on average 2.6% from 12 measured ones, some of them on free surfaces. That failed our check, as it did no better between like cases than predicting no change. Against 10 measured levels of dangling bonds at Si and SiC under SiO₂, HSE06 was 0.58 eV off on average (28% of the gap). That failed our check, as it did no better between like cases than predicting no change. On Si its +1/0 levels were on average 0.31 eV too low (28%), and its 0/−1 levels 0.13 eV too high (12%). On SiC those of a C adatom over a second-layer C, which may not be the measured centre, were 2.01 eV too high (62%). On the hollow site, which was tried afterwards, its +1/0 level was 0.43 eV too low (13%), and its 0/−1 level 0.92 eV too high (28%). Against 46 measured levels of main-group defects in bulk crystals, placed in the middle of such stacks' channels, HSE06 gave a value for 43, and was 0.13 eV off on average (7% of the gap). That missed our marks, but beat predicting no change between like cases. Against 24 measured levels of transition metals placed likewise, HSE06 was 0.18 eV off on average (13% of the gap). That passed our check. Against 9 measured levels in insulators, which are less surely assigned, HSE06 gave a value for 7, and was 0.54 eV off on average (8% of the insulator's calculated gap), mostly too low. That missed our marks, but beat predicting no change between like cases. Against 36 measured valence offsets at insulators, HSE06 was 0.73 eV off on average (36% of their size), mostly too low. That missed our marks, but beat predicting no change between like cases. HSE06's isotropic hyperfine couplings were a median of 22% from 9 measured ones. That missed our marks, but beat predicting no change between like cases. For Al₂O₃ on GaN(0001), the HSE06 barrier for holes from GaN into amorphous Al₂O₃, at its (0001) face, is 0.65 eV (60%) under the median of 5 laboratories' measurements, which span 1.4 eV. For Al₂O₃ on GaN(0001), the HSE06 barrier for holes from GaN into amorphous Al₂O₃, at its (000-1) face, is 0.56 eV (28%) under one laboratory's measurement. For Al₂O₃ on GaN(0001), the HSE06 barrier for electrons from GaN into amorphous Al₂O₃, at its (0001) face, is 0.40 eV (18%) under one laboratory's measurement. On Al₂O₃ on GaN(0001): The disorder of so small a cell leaves a built-in field of about 0.9 V/nm in the film, in HSE06, which shifts its levels with depth. The Al₂O₃ has partly ordered, following the crystal, with its O in five planes, so it is no true glass, though its band edges are taken as the glass's."], "members": [{"member": "at a depth of 1.5 Å (N124, which was bonded to four Ga)", "note": "In HSE06's charge +5 the passivant has left the vacancy's neighbours, and bonds only to O154 and O157. The stack's own O153 lies within 1.2 Å of the vacant site, so that charge's energies and levels aren't those of an open vacancy. In HSE06's charge +3 the passivant has left the vacancy's neighbours, and bonds only to O154 and O157. The stack's own O153 lies within 1.2 Å of the vacant site, so that charge's energies and levels aren't those of an open vacancy. This site's other passivants may count from the higher form, so their energies needn't compare with these. Bare: In HSE06's charge +3, +2 and +1 a neighbouring O has moved into the vacant site and left its own, which makes another defect. So a level between such a charge and another joins two different defects. Bare: In HSE06's charge +3, +2 and +1 the stack has rebonded well beyond the defect, and an atom over 5 Å away has moved by over 1 Å. Its energy and levels include that rearrangement. With the passivant: In HSE06's charge +5 and +3 a neighbouring O has moved into the vacant site and left its own, which makes another defect. So a level between such a charge and another joins two different defects. With the passivant: In HSE06 these atoms have left their sites in the clean stack, by up to 1.8 Å: in charge +5, O154. The energies and levels of such a charge include that rearrangement. With the passivant: In HSE06's charge +5 and +3 the stack has rebonded well beyond the defect, and an atom over 5 Å away has moved by over 1 Å. Its energy and levels include that rearrangement. With the passivant: In HSE06 the far atoms' potential fits the model of charge −3 poorly, so its correction is less sure.", "HSE06": 2.89, "HISS": 3.45, "TASK": 2.44, "r²SCAN": 2.28}, {"member": "at a depth of 4.1 Å (N93, which was bonded to four Ga)", "note": "With the passivant: In charge 0 the atoms ended in different forms in HSE06 and r²SCAN, so part of their difference is one of structure.", "HISS": 3.7, "TASK": 2.78, "r²SCAN": 2.55}, {"member": "at a depth of 6.7 Å (N64, which was bonded to four Ga)", "note": "In HSE06's charge +3 the passivant has left the defect's own atoms, and bonds to N98. With the passivant: In charge +3 the atoms ended in different forms in HSE06 and r²SCAN, so part of their difference is one of structure.", "HSE06": 3.2, "HISS": 3.71, "TASK": 2.82, "r²SCAN": 2.59}]}, {"quantity": "the level 0/−1 with the passivant, in eV over the valence edge of GaN", "methods_and_checks": ["Plane-wave PAW DFT, with waves that fade out about a cutoff of 510 eV and end at 561, the one k-point (¼, ¼, ¼) and 0.01 eV of Gaussian smearing. The meta-GGA r²SCAN and the screened hybrid HSE06 each relaxed all the atoms, at a fixed lattice. The learned potential PET-MAD proposed the forms. Each defect is in its lowest held charge, and a group such as OH is whole unless a note says otherwise. A layer's band edges are calculated apart, in the same functional on a k-mesh, and lined up by the potential at its inner atoms. They are the bulk material's, and lack a thin layer's confinement, though a monolayer's are those of the lone sheet. A crystal's have r²SCAN's shift from spin–orbit coupling, which nothing else has, and a glass's lie in the tails of its bands. Against 10 measured activation energies of H₂'s reaction with dangling bonds and of the H's loss, with zero-point terms, HSE06 was 0.35 eV off on average (16% of their size). That missed our marks, but beat predicting no change between like cases. The others' mean misses were: HISS 0.36 eV (17%), r²SCAN 0.39 eV (18%). At the Si and Ge of a channel, its barriers counted from H₂ in the gas were on average 0.33 eV too low (21%), and its energies to free an H atom 0.48 eV too high (18%). Some of the measured barriers count from H₂ dissolved in the oxide, which could move that first error by 0.1 eV (6%) either way. Those are all in Si, SiGe, SiC or SiO₂, and no other material's, passivant's or step's energy was checked. r²SCAN's anharmonic X–H stretches were on average 2.6% from 12 measured ones, some of them on free surfaces. That failed our check, as it did no better between like cases than predicting no change. Against 10 measured levels of dangling bonds at Si and SiC under SiO₂, HSE06 was 0.58 eV off on average (28% of the gap). That failed our check, as it did no better between like cases than predicting no change. On Si its +1/0 levels were on average 0.31 eV too low (28%), and its 0/−1 levels 0.13 eV too high (12%). On SiC those of a C adatom over a second-layer C, which may not be the measured centre, were 2.01 eV too high (62%). On the hollow site, which was tried afterwards, its +1/0 level was 0.43 eV too low (13%), and its 0/−1 level 0.92 eV too high (28%). Against 46 measured levels of main-group defects in bulk crystals, placed in the middle of such stacks' channels, HSE06 gave a value for 43, and was 0.13 eV off on average (7% of the gap). That missed our marks, but beat predicting no change between like cases. Against 24 measured levels of transition metals placed likewise, HSE06 was 0.18 eV off on average (13% of the gap). That passed our check. Against 9 measured levels in insulators, which are less surely assigned, HSE06 gave a value for 7, and was 0.54 eV off on average (8% of the insulator's calculated gap), mostly too low. That missed our marks, but beat predicting no change between like cases. Against 36 measured valence offsets at insulators, HSE06 was 0.73 eV off on average (36% of their size), mostly too low. That missed our marks, but beat predicting no change between like cases. HSE06's isotropic hyperfine couplings were a median of 22% from 9 measured ones. That missed our marks, but beat predicting no change between like cases. For Al₂O₃ on GaN(0001), the HSE06 barrier for holes from GaN into amorphous Al₂O₃, at its (0001) face, is 0.65 eV (60%) under the median of 5 laboratories' measurements, which span 1.4 eV. For Al₂O₃ on GaN(0001), the HSE06 barrier for holes from GaN into amorphous Al₂O₃, at its (000-1) face, is 0.56 eV (28%) under one laboratory's measurement. For Al₂O₃ on GaN(0001), the HSE06 barrier for electrons from GaN into amorphous Al₂O₃, at its (0001) face, is 0.40 eV (18%) under one laboratory's measurement. On Al₂O₃ on GaN(0001): The disorder of so small a cell leaves a built-in field of about 0.9 V/nm in the film, in HSE06, which shifts its levels with depth. The Al₂O₃ has partly ordered, following the crystal, with its O in five planes, so it is no true glass, though its band edges are taken as the glass's."], "members": [{"member": "at a depth of 1.5 Å (N124, which was bonded to four Ga)", "note": "In HSE06 these two charges are never the lowest together. In HSE06's charge +5 the passivant has left the vacancy's neighbours, and bonds only to O154 and O157. The stack's own O153 lies within 1.2 Å of the vacant site, so that charge's energies and levels aren't those of an open vacancy. In HSE06's charge +3 the passivant has left the vacancy's neighbours, and bonds only to O154 and O157. The stack's own O153 lies within 1.2 Å of the vacant site, so that charge's energies and levels aren't those of an open vacancy. This site's other passivants may count from the higher form, so their energies needn't compare with these. Bare: In HSE06's charge +3, +2 and +1 a neighbouring O has moved into the vacant site and left its own, which makes another defect. So a level between such a charge and another joins two different defects. Bare: In HSE06's charge +3, +2 and +1 the stack has rebonded well beyond the defect, and an atom over 5 Å away has moved by over 1 Å. Its energy and levels include that rearrangement. With the passivant: In HSE06's charge +5 and +3 a neighbouring O has moved into the vacant site and left its own, which makes another defect. So a level between such a charge and another joins two different defects. With the passivant: In HSE06 these atoms have left their sites in the clean stack, by up to 1.8 Å: in charge +5, O154. The energies and levels of such a charge include that rearrangement. With the passivant: In HSE06's charge +5 and +3 the stack has rebonded well beyond the defect, and an atom over 5 Å away has moved by over 1 Å. Its energy and levels include that rearrangement. With the passivant: In HSE06 the far atoms' potential fits the model of charge −3 poorly, so its correction is less sure.", "HSE06": 2.63, "HISS": 3.22, "TASK": 2.0, "r²SCAN": 2.03}, {"member": "at a depth of 4.1 Å (N93, which was bonded to four Ga)", "note": "In HSE06 these two charges are never the lowest together. With the passivant: In charge 0 the atoms ended in different forms in HSE06 and r²SCAN, so part of their difference is one of structure.", "HSE06": 3.04, "HISS": 3.59, "TASK": 2.55, "r²SCAN": 2.44}, {"member": "at a depth of 6.7 Å (N64, which was bonded to four Ga)", "note": "In HSE06 these two charges are never the lowest together. In HSE06's charge +3 the passivant has left the defect's own atoms, and bonds to N98. With the passivant: In charge +3 the atoms ended in different forms in HSE06 and r²SCAN, so part of their difference is one of structure.", "HSE06": 3.04, "HISS": 3.55, "TASK": 2.55, "r²SCAN": 2.46}], "agreement": {"margin": 0.05, "HISS against HSE06": {"on_each_member's_sign": {"agree": 3, "disagree": 0}, "on_each_pair's_order": {"agree": 2, "disagree": 0, "too_close_to_tell": 1}, "mean_difference": 0.55, "mean_absolute_difference_as_percent_of_the_mean_size": 18.9, "mean_absolute_difference_in_changes_between_members_as_percent_of_their_mean_size": 19.5}, "TASK against HSE06": {"on_each_member's_sign": {"agree": 3, "disagree": 0}, "on_each_pair's_order": {"agree": 2, "disagree": 0, "too_close_to_tell": 1}, "mean_difference": -0.537, "mean_absolute_difference_as_percent_of_the_mean_size": 18.5, "mean_absolute_difference_in_changes_between_members_as_percent_of_their_mean_size": 34.1}, "r²SCAN against HSE06": {"on_each_member's_sign": {"agree": 3, "disagree": 0}, "on_each_pair's_order": {"agree": 2, "disagree": 0, "too_close_to_tell": 1}, "mean_difference": -0.593, "mean_absolute_difference_as_percent_of_the_mean_size": 20.4, "mean_absolute_difference_in_changes_between_members_as_percent_of_their_mean_size": 4.9}}}]}